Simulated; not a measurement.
{"formula": "Sc3Sb", "space_group": "Pmmn", "property": "magnetic ground state among collinear orders", "method": {"name": "r²SCAN", "program": "dft", "known_error": "On metals with no moment on V to Ni or in an f shell in our tests, it told rightly whether a magnet has a net moment or is an antiferromagnet in 4 of 7, gave moments to 7 of 18 that have no magnetic order, and made weak magnets' moments several times too large. Its competing phases and elements may have used any of our builds. Put on one zero, their energies agreed within 0.13 meV per atom in nine of ten, but about one magnetic run in fifty ended in another state."}, "notes": ["The moments are spins alone, and a site's is that within a sphere whose radius is about 0.4 of its atom's shortest bond.", "A label such as Sc1 counts that element's sites, in the structure's order.", "The values with spin–orbit coupling rest on a further run, with no atom moved and the spins started along c. All the others leave it out."], "caution": "Some of these results are doubtful; see the notes after them.", "values": {"magnetic_order": "antiferromagnetic", "kind_of_order_is_decided_in_this_method": true, "net_moment_μB_per_formula_unit": 0.0, "site_moments_μB": {"Sc1": [0.16, -0.16], "Sc2": [0.24, -0.24]}, "with_spin_orbit": {"sizes_of_spin_moments_μB": {"Sc": 0.22}}, "without_it_on_the_same_k_points": {"sizes_of_spin_moments_μB": {"Sc": 0.22}}, "list_of_orders": [{"order": "the ground state's order (spins opposed in half of the Sc2–Sc2 pairs at 3.04 Å, none at 3.08 Å, half of the Sc1–Sc2 pairs at 3.27 Å and none at 3.29 Å)", "energy_meV_per_magnetic_atom": -5.0}, {"order": "spins opposed in half of the Sc2–Sc2 pairs at 3.04 Å, none at 3.08 Å, half of the Sc1–Sc2 pairs at 3.27 Å and all at 3.29 Å", "energy_meV_per_magnetic_atom": -4.2}, {"order": "spins opposed in half of the Sc2–Sc2 pairs at 3.04 Å, all at 3.08 Å, half of the Sc1–Sc2 pairs at 3.27 Å and none at 3.29 Å", "energy_meV_per_magnetic_atom": -3.0}, {"order": "parallel spins", "energy_meV_per_magnetic_atom": 0}]}, "structure": {"origin_choice": 2, "cell": {"a": 5.119, "b": 6.068, "c": 5.785}, "sites": [["Sc", "2a", 0.25, 0.25, 0.1344], ["Sc", "4e", 0.25, 0.0051, 0.6414], ["Sb", "2b", 0.25, 0.75, 0.1584]], "relaxed_in": "r²SCAN", "starting_structure": "a calculated one from the Alexandria database"}, "ground_state": {"method": "r²SCAN", "program": "dft", "energy_above_hull_meV_per_atom": 107}, "notes_on_the_results": {"notes": ["By their coarse meshes of k-points, the list's energies can be several meV off.", "Another structure of this formula, one built by analogy with a form of Y₃Sb, in space group P4_2/n, lies 63 meV per atom below the crystal.", "Spins are parallel out to 2.97 Å, and opposed in half of the Sc2–Sc2 pairs at 3.04 Å and in none at 3.10 Å. The spins form (100) layers 2.6 Å apart, two up and two down. DFT often gives a metal weak moments that the real one lacks, so this one's may not be real.", "This is the lowest state found from 20 collinear starts. The list's distances and energies, per Sc, are from rougher runs with fewer k-points, on the structure relaxed from parallel spins. With the two compared states relaxed and with the full k-points, this state lies 6.1 meV per Sc below parallel spins. The list leaves out further states, from −2.6 up."]}}